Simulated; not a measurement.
{"formula": "PdPt5P", "space_group": "P4/mmm", "property": "plasma frequency and Fermi velocity", "method": {"name": "r²SCAN", "program": "The DFT code and BoltzTraP2 26.3.1", "known_error": "In our tests on 28 metals, its plasma frequencies missed the measured ones by 13% in the median and were mostly too high, most of all in the magnets Fe and FeSn, at 1.7 and 2.6 times the measured."}, "notes": ["BoltzTraP2 interpolated the bands from 450 irreducible k-points. The sums over the Fermi surface are at 300 K, without spin–orbit coupling. The plasma frequency is Drude's, unscreened. All electrons are taken to have one mean free path λ, which isn't calculated. Correlations that make electrons heavier are left out."], "structure": {"cell": {"a": 3.898, "c": 7.026}, "sites": [["Pd", "1a", 0, 0, 0], ["Pt", "1c", 0.5, 0.5, 0], ["Pt", "4i", 0, 0.5, 0.2968], ["P", "1b", 0, 0, 0.5]], "relaxed_in": "r²SCAN", "starting_structure": "a calculated one from the Alexandria database"}, "values": {"plasma_frequency_eV": 5.21, "rms_fermi_velocity_1e5_m_per_s": 4.58, "resistivity_times_mean_free_path_1e-16_ohm_m2": 9.56, "lowest_plasma_frequency_eV": 4.3, "highest_plasma_frequency_eV": 5.61, "resistivity_times_mean_free_path_along_best_axis_1e-16_ohm_m2": 8.43, "resistivity_times_mean_free_path_along_worst_axis_1e-16_ohm_m2": 13.1}, "ground_state": {"method": "r²SCAN", "program": "dft", "energy_above_hull_meV_per_atom": 23, "magnetic_order": "none"}, "notes_on_the_results": {"notes": ["The plasma frequency is 5.61 eV in the ab plane and 4.30 along c, with a root mean square of 5.21. On their own k-mesh, these sums have 0.76 states per eV and atom at the Fermi level.", "The resistivity times λ is 8.43 × 10⁻¹⁶ Ω m² in the ab plane and 13.1 along c, with a harmonic mean of 9.56."]}, "run_times": {"this_property": ["r²SCAN single point with band energies, 2 runs (7 atoms, 392 k-points): 8 s (bands at 84 k-points) and 13 s (bands at 192 k-points) on 4 vCPUs (AMD EPYC).", "r²SCAN single point with band energies, 3 runs (7 atoms, 392 k-points): from 6 s (bands at 320 k-points) to 8 s (bands at 450 k-points) on 16 vCPUs (AMD EPYC), summing to 22 s.", "BoltzTraP2, band interpolation and Boltzmann transport, 3 runs (7 atoms, 8 bands): from 10 s (450 irreducible k-points) to 12 s (192 irreducible k-points) on 4 vCPUs (AMD EPYC), summing to 33 s.", "Together these used 9.5 vCPU-minutes."]}}